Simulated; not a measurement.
{"formula": "NiI2", "space_group": "R-3m", "property": "relaxed structure and ground state", "method": {"name": "r²SCAN", "program": "VASP 6.6.1", "in_general": "The crystal is relaxed with density functional theory in VASP, a plane-wave PAW code, using r²SCAN, a meta-GGA functional, with spin. DFT starts from a learned potential's guess (PET-MAD or PET-OMat) where that lies near the starting structure, and from the starting structure too where the guess goes far. A few collinear magnetic orders are tried wherever a moment survives, and the relaxation keeps the starting symmetry unless such an order lowers it. All this is at 0 K, for perfectly ordered crystals, without zero-point energy, spin–orbit coupling, a Hubbard U or long-range dispersion forces. VASP gives the energies, forces and stresses, and our own optimiser moves the atoms and the cell, with the stress corrected for the finite cutoff.", "caveats": ["Spin–orbit coupling, which is left out, may narrow this gap. In our tests on 207 iodides, pooled over methods from PBE and r²SCAN to hybrids and G₀W₀, it took 0.2 eV off the gap in the median, and up to 0.5."]}, "caution": "Some of these results are doubtful; see the notes after them.", "values": {"volume_Å3_per_atom": 31.09, "density_g_per_cm3": 5.56, "formation_energy_eV_per_atom": -0.347, "cohesive_energy_eV_per_atom": 2.72, "band_gap_eV": 1.2, "least_direct_gap_eV": 1.39, "magnetic_order": "antiferromagnetic", "net_spin_moment_μB_per_formula_unit": 0.0, "largest_atomic_spin_moment_μB": 1.42}, "structure": {"cell": {"a": 3.958, "c": 20.621}, "sites": [["Ni", "3a", 0, 0, 0], ["I", "6c", 0, 0, 0.259]], "relaxed_in": "r²SCAN", "starting_structure": "a calculated one from the Materials Project", "before_relaxation": {"space_group": "R-3m", "cell": {"a": 3.955, "c": 21.024}, "sites": [["Ni", "3a", 0, 0, 0], ["I", "6c", 0, 0, 0.2605]]}}, "notes_on_the_results": {"notes": ["Relaxed NiI₂: space group R-3m, 3 atoms in the primitive cell, 31.09 Å³ per atom, 5.56 g/cm³", "Neighbours: Ni has 6 I at 2.75 Å [NiI₆ octahedron]. I has 3 Ni at 2.75 Å. The shortest Ni–Ni distance is 3.96 Å.", "The strongest bonds, judged by their lengths, form layers, and the shortest contact between those is I–I at 4.44 Å.", "Formation energy: −0.347 eV per atom, from ferromagnetic fcc Ni (space group Fm-3m) and solid I₂ (space group Cmce).", "Cohesive energy: 2.72 eV per atom, from free atoms. The elements' own are Ni 4.63, I 1.25. These all leave out spin–orbit coupling, which usually lowers a free atom's energy more than a bound one's, and so would probably lower the crystal's cohesive energy by up to about 0.24 eV per atom.", "Magnetism: antiferromagnetic, with no net moment. Spins are parallel out to 6.86 Å, and opposed in all of the Ni–Ni pairs at 7.24 Å and in none at 7.92 Å. The spins form alternating (001) layers, 6.9 Å apart. The moments within atomic spheres, whose radii are about 0.4 of each atom's shortest bond and so grow with it, are Ni ±1.42, I ±0.18 μB.", "This is the lowest state found from six collinear starts. On the structure relaxed from parallel spins, rougher runs with fewer k-points give the states these energies in meV per Ni, by the share of Ni–Ni pairs that are opposed: this order (none at 3.96 Å, none at 6.86 Å and all at 7.32 Å), −5.8; parallel, 0; 2/3 at 3.96 Å, 1/3 at 6.86 Å and 1/3 at 7.32 Å, +8.7; 2/3 at 3.96 Å, 2/3 at 6.86 Å and 1/3 at 7.32 Å, +24. With each relaxed and with the full k-points, this state lies 5.0 meV per Ni below parallel spins. The list leaves out further states, from +27 up.", "By our own fit to the orders' energies, the couplings compete. So a non-collinear order, which this search leaves out, is likely to be lower.", "Band gap (r²SCAN): 1.20 eV, indirect. The least direct gap is 1.39 eV. That is in the zone of the magnetic cell, which is twice as large as the crystal's primitive cell and folds its bands. Spin–orbit coupling, which is left out, may narrow this gap. In our tests on 207 iodides, pooled over methods from PBE and r²SCAN to hybrids and G₀W₀, it took 0.2 eV off the gap in the median, and up to 0.5."]}, "run_times": {"this_calculation": ["VASP, r²SCAN single point, 10 runs (light settings): from 22 s (3 atoms, 49 k-points) to 4.1 min (12 atoms, 16 k-points, spin-polarised) on 4 vCPUs (AMD EPYC), summing to 12 min.", "The learned potential PET-OMat, finite-difference Hessian to precondition DFT's relaxation, 3 runs: from 12 s (3 atoms) to 12 s (6 atoms) on 4 vCPUs (AMD EPYC), summing to 36 s.", "VASP, r²SCAN relaxation (3 atoms, 64 k-points, spin-polarised, 5 steps): 2.9 min on 4 vCPUs (AMD EPYC).", "VASP, r²SCAN relaxation, 2 runs (spin-polarised): 3.2 min (3 atoms, 256 k-points, 3 steps) and 7.1 min (6 atoms, 128 k-points, 4 steps) on 16 vCPUs (AMD EPYC).", "VASP, r²SCAN single point with band energies (6 atoms, 128 k-points, bands at 93 k-points, spin-polarised): 4.6 min on 16 vCPUs (AMD EPYC).", "Together these used 5.0 vCPU-hours."]}}